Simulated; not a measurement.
{"formula": "In3O3(PO4)", "space_group": "R3m", "property": "refractive index and optical absorption", "method": {"name": "r²SCAN by independent particles, moved to HSE06's gap, without excitons, local fields, phonons or spin–orbit coupling", "program": "dft", "known_error": "In our tests on 54 crystals with direct gaps over 1.2 eV, it missed the refractive index measured below the gap by 3% on average, while Abbe numbers were about a quarter too high, and absorption near the edge was often only half the measured."}, "notes": ["The onsets share the error of HSE06's gap. In our tests on 31 oxides and halides of Zn, Cd, Ga, In, Ge, Sn or Sb, HSE06's gap was nearly always narrower than the measured one, by 0.55 eV on average.", "The remaining notes are on the crystal's structure and ground state.", "The gap in r²SCAN is typically 20 to 30% too narrow, by our tests."], "values": {"refractive_index_at_long_wavelengths": 1.77, "electronic_permittivity": 3.12, "refractive_index_at_589_nm": 1.8, "refractive_index_at_589_nm_by_polarisation": {"across c": 1.79, "along c": 1.82}, "birefringence_at_long_wavelengths": 0.03, "birefringence_at_589_nm": 0.031, "abbe_number": 35, "onset_of_direct_absorption_at_1_per_μm_eV": 4.11, "onset_above_band_gap_eV": 0.27, "onset_of_direct_absorption_at_10_per_μm_eV": 5.24, "direct_absorption_at_589_nm_per_μm": 0, "efficiency_of_an_ideal_solar_cell_0.5_μm_thick_by_direct_absorption_percent": 0.0}, "structure": {"cell": {"a": 8.446, "c": 7.427}, "sites": [["In", "9b", 0.135, 0.865, 0], ["P", "3a", 0, 0, 0.6033], ["O", "3a", 0, 0, 0.8164], ["O", "9b", 0.2089, 0.7911, 0.772], ["O", "9b", 0.2329, 0.7671, 0.2102]], "relaxed_in": "r²SCAN", "starting_structure": "a calculated one from the Alexandria database"}, "ground_state": {"method": "r²SCAN", "program": "dft", "energy_above_hull_meV_per_atom": 70, "magnetic_order": "none"}, "notes_on_the_results": {"notes": ["Every transition is moved up by 1.13 eV, which makes the least direct gap 3.85 eV, as in HSE06. That is also its band gap, to within 0.02 eV.", "The transition across r²SCAN's least direct gap, at Γ, is forbidden or nearly so: its Kane energy 2|p|²/m is under 0.01 eV. The first transition at that point whose mean Kane energy is 1 eV or more lies 0.23 eV higher.", "Some polarisation reaches 1 per μm at 4.09 eV, and at 4.47 eV all of them do, a spread of 0.37 eV. By axis, it is first reached at 4.09 eV across c and 4.47 eV along c.", "Up to 11 eV, the mean ε₂, smoothed, has peaks of 1.8 at 6.4 eV, 1.9 at 7.3 eV, 1.9 at 8.4 eV and 1.8 at 9.7 eV."]}, "run_times": {"this_property": ["HSE06 single point with band energies (11 atoms, 80 k-points, bands at 3 k-points): 28 s on 16 vCPUs (AMD EPYC).", "r²SCAN single point with independent-particle optics, 2 runs (11 atoms, 5×5×5 k-mesh): 12 s (1 k-point for the optics, 18 empty bands) and 2.1 min (34 empty bands) on 4 vCPUs (AMD EPYC).", "Together these used 17 vCPU-minutes."]}}